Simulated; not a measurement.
{"formula": "Mn2Ga5", "space_group": "P4/mbm", "property": "phonon spectrum", "method": {"name": "harmonic phonons by finite displacements in r²SCAN", "program": "The DFT code for the forces and phonopy 4.13 for the interpolation, with our own scripts for the force constants and sums", "known_error": "In our tests on crystals that r²SCAN makes magnetic metals, the highest optical frequency at Γ, without any longitudinal shift, was typically 4% from the measured one and at worst 19% (12 crystals), but it gave a stable ferromagnet (hcp Co) a large imaginary mode in two programs."}, "notes": ["The force constants are from frozen waves at 7 distinct wavevectors, on a superlattice that is at least 10 Å across.", "The electrons are smeared by 0.15 eV, which weakens any anomaly that comes from the Fermi surface.", "The sums over the modes are given whether or not the crystal survives to each temperature, and leave out anharmonicity, thermal expansion, the electrons' part and the spins' part.", "The k-points can move a metal's low modes far: in our tests a denser mesh raised one by half in one metal, and made a large imaginary one real in another.", "An instability that the Fermi surface causes between the calculated wavevectors could be missed, as could a weak one to a uniform strain.", "The Debye temperature is that of a Debye spectrum with the same mean frequency, and can lie far from the usual one, which rests on the sound waves.", "The dispersion's lines are in the reciprocal axes of the conventional cell, and run from Γ up to the wave that doubles the primitive cell. A point with * is interpolated, which is least sure for the lowest branches, and can make a real mode imaginary.", "The remaining notes are on the crystal's structure and ground state.", "r²SCAN can give a metal moments that are too large, or that the real one lacks, and can choose the wrong order."], "caution": "The crystal's structure or ground state is in some doubt; see the notes after the results.", "values": {"has_imaginary_modes": false, "highest_frequency_cm-1": 267, "optical_frequencies_at_gamma_cm-1": [71, 71, 77, 79, 82, 86, 86, 87, 92, 92, 92, 92, 107, 111, 119, 132, 132, 134, 146, 146, 148, 148, 149, 166, 167, 170, 176, 180, 180, 182, 202, 202, 218, 220, 220, 231, 232, 260, 260], "frequencies_at_zone_boundary_cm-1": {"X": [45, 45, 53, 53, 76, 76, 84, 84, 85, 85, 89, 89, 91, 91, 100, 100, 117, 117, 126, 126, 136, 136, 146, 146, 154, 154, 161, 161, 167, 167, 182, 182, 195, 195, 213, 213, 224, 224, 236, 236, 259, 259], "M": [59, 59, 59, 59, 62, 62, 87, 87, 89, 89, 89, 89, 90, 90, 108, 108, 121, 121, 124, 124, 134, 134, 146, 146, 150, 150, 159, 159, 163, 163, 170, 170, 205, 205, 214, 214, 235, 235, 239, 239, 254, 254], "Z": [79, 79, 95, 100, 100, 108, 131, 140, 150, 151, 151, 155, 155, 158, 158, 163, 165, 166, 171, 171, 171, 171, 172, 178, 182, 184, 186, 186, 199, 199, 200, 207, 207, 229, 233, 237, 237, 238, 263, 263, 263, 266], "A": [79, 79, 104, 104, 113, 113, 122, 122, 145, 145, 161, 161, 163, 163, 167, 167, 169, 169, 174, 174, 178, 178, 184, 184, 185, 185, 197, 197, 197, 197, 203, 203, 204, 204, 232, 232, 252, 252, 253, 253, 264, 264], "R": [86, 86, 91, 91, 111, 111, 135, 135, 148, 148, 155, 155, 159, 159, 162, 162, 165, 165, 168, 168, 179, 179, 181, 181, 188, 188, 190, 190, 199, 199, 204, 204, 216, 216, 220, 220, 249, 249, 258, 258, 267, 267]}, "dispersion_cm-1": {"(ζ, 0, 0)": {"ζ = 0": [0, 0, 0, 71, 71, 77, 79, 82, 86, 86, 87, 92, 92, 92, 92, 107, 111, 119, 132, 132, 134, 146, 146, 148, 148, 149, 165, 167, 170, 176, 180, 180, 182, 202, 202, 218, 220, 220, 231, 232, 260, 260], "ζ = 1/4*": [24, 28, 47, 62, 73, 74, 79, 83, 86, 86, 89, 90, 91, 91, 92, 111, 118, 118, 126, 133, 137, 141, 145, 146, 147, 154, 157, 165, 168, 169, 179, 181, 196, 198, 210, 216, 218, 223, 232, 237, 259, 260], "ζ = 1/2": [45, 45, 53, 53, 76, 76, 84, 84, 85, 85, 89, 89, 91, 91, 100, 100, 117, 117, 126, 126, 136, 136, 146, 146, 154, 154, 161, 161, 167, 167, 182, 182, 195, 195, 213, 213, 224, 224, 236, 236, 259, 259]}, "(ζ, ζ, 0)": {"ζ = 0": [0, 0, 0, 71, 71, 77, 79, 82, 86, 86, 87, 92, 92, 92, 92, 107, 111, 119, 132, 132, 134, 146, 146, 148, 148, 149, 165, 167, 170, 176, 180, 180, 182, 202, 202, 218, 220, 220, 231, 232, 260, 260], "ζ = 1/4*": [34, 37, 63, 67, 67, 76, 77, 80, 85, 87, 87, 90, 90, 91, 94, 112, 113, 125, 125, 134, 137, 140, 146, 147, 149, 155, 155, 157, 164, 166, 172, 185, 197, 208, 209, 217, 218, 227, 233, 239, 257, 259], "ζ = 1/2": [59, 59, 59, 59, 62, 62, 87, 87, 89, 89, 89, 89, 90, 90, 108, 108, 121, 121, 124, 124, 134, 134, 146, 146, 150, 150, 159, 159, 163, 163, 170, 170, 205, 205, 214, 214, 235, 235, 239, 239, 254, 254]}, "(0, 0, ζ)": {"ζ = 0": [0, 0, 0, 71, 71, 77, 79, 82, 86, 86, 87, 92, 92, 92, 92, 107, 111, 119, 132, 132, 134, 146, 146, 148, 148, 149, 165, 167, 170, 176, 180, 180, 182, 202, 202, 218, 220, 220, 231, 232, 260, 260], "ζ = 1/4*": [67, 67, 88, 97, 97, 109, 113, 121, 127, 132, 132, 133, 133, 133, 137, 139, 139, 140, 142, 144, 147, 156, 156, 159, 162, 170, 170, 174, 201, 201, 202, 205, 210, 210, 219, 222, 224, 224, 229, 250, 251, 251], "ζ = 1/2": [79, 79, 95, 100, 100, 108, 131, 140, 150, 151, 151, 155, 155, 158, 158, 163, 165, 166, 171, 171, 171, 171, 172, 178, 182, 184, 186, 186, 199, 199, 200, 207, 207, 229, 233, 237, 237, 238, 263, 263, 263, 266]}}, "density_of_states": {"bin_width_cm-1": 20, "percent_of_modes": [0, 0, 1, 4, 10, 9, 11, 16, 14, 9, 10, 7, 7, 1]}, "mean_frequency_cm-1": 161, "mean_frequency_by_element_cm-1": {"Mn": 190, "Ga": 149}, "debye_temperature_of_the_mean_frequency_K": 308, "widest_gap_cm-1": 0, "zero_point_energy_meV_per_atom": 29.9, "vibrational_free_energy_meV_per_atom": {"50 K": 30, "100 K": 26, "200 K": 7, "298 K": -22, "600 K": -157, "1000 K": -394}, "vibrational_entropy_J_per_K_mol_atoms": {"50 K": 2.8, "100 K": 10.8, "200 K": 24.3, "298 K": 33.5, "600 K": 50.5, "1000 K": 63.1}, "isochoric_heat_capacity_J_per_K_mol_atoms": {"50 K": 6.8, "100 K": 16.2, "200 K": 22.1, "298 K": 23.6, "600 K": 24.6, "1000 K": 24.8}, "isochoric_specific_heat_at_298_K_J_per_g_K": 0.361, "mean_on_site_force_constant_N_per_m": {"Mn": 125, "Ga": 101}, "rms_displacement_along_one_axis_at_298_K_Å": {"Mn": 0.076, "Ga": 0.086}, "rms_displacement_along_one_axis_at_0_K_Å": {"Mn": 0.042, "Ga": 0.043}, "rms_displacement_by_axis_at_298_K_Å": {"Mn": {"c": 0.074, "perpendicular to c": 0.076}, "Ga": {"c": 0.088, "perpendicular to c": 0.085}}}, "structure": {"cell": {"a": 8.782, "c": 2.696}, "sites": [["Mn", "4g", 0.1793, 0.6793, 0], ["Ga", "2c", 0, 0.5, 0.5], ["Ga", "8j", 0.0639, 0.2064, 0.5]], "relaxed_in": "r²SCAN", "starting_structure": "a measured one from the Crystallography Open Database"}, "ground_state": {"method": "r²SCAN", "program": "dft", "energy_above_hull_meV_per_atom": 18, "magnetic_order": "ferromagnetic", "kind_of_order_is_decided_in_this_method": false}, "notes_on_the_results": {"notes": ["The zone's boundary is listed only where a wave doubles the cell. The softest mode there has 79% of its kinetic energy on Ga and 21% on Mn, and moves the atoms mostly along c. Ga moves furthest.", "The spectrum has no gap wider than 6 cm⁻¹.", "The forces are those of its calculated ferromagnetic order at 0 K.", "The remaining notes are on the crystal's structure and ground state.", "The magnetic order is undecided, since the lowest states are too close to rank with confidence."]}, "run_times": {"this_property": ["r²SCAN single point, 34 runs (spin-polarised): from 31 s (14 atoms, 512 k-points) to 6.1 min (28 atoms, 256 k-points) on 16 vCPUs (AMD EPYC), summing to 2.3 h.", "r²SCAN single point, 12 runs (56 atoms, 128 k-points, spin-polarised): 5.5 to 8.8 min each on 32 vCPUs (AMD EPYC), summing to 80 min.", "phonopy, phonon spectrum and thermal properties from given force constants (14 atoms): 1 s on 4 vCPUs (AMD EPYC).", "phonopy, phonon density of states from given force constants (14 atoms): 2 s on 4 vCPUs (AMD EPYC).", "phonopy, phonon dispersion from given force constants (14 atoms): 2 s on 4 vCPUs (AMD EPYC).", "Together these used 79 vCPU-hours."]}}